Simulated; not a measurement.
{"material": "SnS₂ on BiOI", "family": "stacked monolayers of unlike semiconductors", "design": {"first": "BiOI", "second": "SnS2"}, "what": "The band offsets of one monolayer on another. The barrier for an electron is the second sheet's conduction edge less the first's, and for a hole the first's valence edge less the second's. Where a sheet's two faces are of different elements, the one named last faces the other sheet. A polar sheet's free structure may be given either way up. No sheet's stability was tested. Structures are Cartesian, in Å.", "method": "The programs are VASP 6.6.1 (our patched build r9) and our DFT code, both without spin polarisation. Each free sheet is relaxed in r²SCAN+rVV10 in VASP, within its structure type, after a rough relaxation in PBEsol. Its band edges against the vacuum are from HSE06 in VASP, plus a shift by spin–orbit coupling. Its r²SCAN edges, which are given for comparison, are also VASP's, without the coupling. For BiOI, the spin–orbit shift is the difference between HSE06's bands with and without the coupling, in our DFT code. That sheet's bands are then interpolated onto a finer k-mesh, with the help of r²SCAN's bands with the coupling, also from our DFT code. For SnS₂, the spin–orbit shift is from r²SCAN in VASP. A slightly strained common cell gives the spacing, the binding and the dipole that joining makes, which is added to the offsets. The stack is relaxed in r²SCAN+rVV10 in VASP, with no dipole correction, and then in our DFT code, with a dipole correction, to forces of 0.03 eV/Å. Its binding and dipole are from single points in r²SCAN+rVV10 in our DFT code, with a dipole correction and without spin–orbit coupling. The common cell stands for a twisted or incommensurate stack, on which the spacing and binding depend. The sheets' mixing of states and screening of each other are left out, as are excitons, and an alloy is one ordered cell. The check against measurements used only VASP, with spin–orbit shifts from r²SCAN, so the steps in our DFT code are untested against measurement.", "check_against_measurements": {"summary": "No barrier for electrons was scored against a measurement in this family. Five between dichalcogenides of Mo, W or Pt were missed by 0.07 eV on average (Baranowski 2017, Li 2021, Catanzaro 2023, Zhao 2024, Zhang 2025). The one that was found for another sheet, from MoS₂ into BN, is converted from two measurements for holes that disagree (Xing 2020, Huberich 2026), and the calculation is 1.3 eV under their mean. The barrier for holes failed its check, mostly through doubtful measurements that it missed by up to 2.8 eV, as from WSe₂ into SnS₂ (Zribi 2019). It was 0.4 to 0.5 eV too small into BN from three dichalcogenides (Ulstrup 2019, Sushko 2020, Magorrian 2022), and 0.4 too large from MoSe₂ into PbI₂ (Xiao 2020). From WS₂ into GaS it is 0.97 eV, against 0.58 for stoichiometric GaS and 0.92 for a sulphur-poor film (Lu 2021). The least change below is a guess from those misses. No binding energy was checked.", "properties": {"barrier for electrons": {"bar": "unchecked", "least_change_taken_as_resolved": "0.6 eV"}}, "failed": {"barrier for holes": "an error in a change of 1.12 eV, against a bar of 0.35 and 1.07 for predicting no change, mostly through three doubtful measurements among nine"}}, "caution": "Some of these results are doubtful; see the notes after them.", "first": {"name": "BiOI", "formula": "BiOI", "structure_type": "square, like PbFCl", "edges_against_the_facing_vacuum_eV": {"r2SCAN": {"valence": -6.579, "conduction": -4.633}, "HSE06": {"valence": -6.897, "conduction": -4.55}, "HSE06_with_spin_orbit_shift": {"valence": -6.766, "conduction": -4.828}}, "edges_in_this_cell's_zone": ["0.72 Å⁻¹ from Γ", "Γ"], "gap_eV": 1.938, "least_direct_gap_eV": 2.121, "vacuum_rise_from_far_to_facing_side_eV": 0.0, "before_relaxing": {"symbols": ["I", "Bi", "O", "O", "Bi", "I"], "cell": [[3.876, 0.0, 0.0], [0.0, 3.876, 0.0], [0.0, 0.0, 19.9368]], "positions": [[0.0, 1.938, 7.0], [1.938, 0.0, 8.76], [0.0, 0.0, 9.9684], [1.938, 1.938, 9.9684], [0.0, 1.938, 11.1768], [1.938, 0.0, 12.9368]]}, "relaxed": {"symbols": ["I", "Bi", "O", "O", "Bi", "I"], "cell": [[3.985618, 0.0, 0.0], [0.0, 3.985618, 0.0], [0.0, 0.0, 20.15676]], "positions": [[0.0, 1.992809, 7.0], [1.992809, 0.0, 8.855105], [0.0, 0.0, 10.07838], [1.992809, 1.992809, 10.07838], [0.0, 1.992809, 11.301655], [1.992809, 0.0, 13.15676]]}}, "second": {"name": "SnS2", "formula": "SnS2", "structure_type": "octahedra, like CdI₂", "edges_against_the_facing_vacuum_eV": {"r2SCAN": {"valence": -7.094, "conduction": -5.125}, "HSE06": {"valence": -7.396, "conduction": -4.936}, "HSE06_with_spin_orbit_shift": {"valence": -7.391, "conduction": -4.934}}, "edges_in_this_cell's_zone": ["0.28 Å⁻¹ from Γ", "M"], "gap_eV": 2.457, "least_direct_gap_eV": 2.74, "vacuum_rise_from_far_to_facing_side_eV": 0.0, "before_relaxing": {"symbols": ["S", "Sn", "S"], "cell": [[3.4892, 0.0, 0.0], [-1.7446, 3.021736, 0.0], [0.0, 0.0, 16.753491]], "positions": [[-0.0, 2.014491, 7.0], [0.0, 0.0, 8.376745], [1.7446, 1.007245, 9.753491]]}, "relaxed": {"symbols": ["S", "Sn", "S"], "cell": [[3.656027, 0.0, 0.0], [-1.828014, 3.166213, 0.0], [0.0, 0.0, 16.933342]], "positions": [[-0.0, 2.110808, 7.0], [-0.0, 0.0, 8.466671], [1.828014, 1.055404, 9.933342]]}}, "alignment": "type II, with electrons in SnS₂ and holes in BiOI, 1.87 eV apart", "barriers_from_first_into_second_eV": {"electron": -0.066, "hole": 0.585}, "stack": {"principal_strains": [[0.0234, 0.0065], [-0.0064, -0.0219]], "spacing_A": 3.547, "rigid_binding_meV_per_A2": 11.69, "rise_of_second_sheet_by_the_dipole_eV": 0.039, "before_relaxing": {"symbols": ["I", "Bi", "O", "O", "Bi", "I", "I", "Bi", "O", "O", "Bi", "I", "I", "Bi", "O", "O", "Bi", "I", "I", "Bi", "O", "O", "Bi", "I", "I", "Bi", "O", "O", "Bi", "I", "I", "Bi", "O", "O", "Bi", "I", "I", "Bi", "O", "O", "Bi", "I", "I", "Bi", "O", "O", "Bi", "I", "I", "Bi", "O", "O", "Bi", "I", "I", "Bi", "O", "O", "Bi", "I", "I", "Bi", "O", "O", "Bi", "I", "S", "Sn", "S", "S", "Sn", "S", "S", "Sn", "S", "S", "Sn", "S", "S", "Sn", "S", "S", "Sn", "S", "S", "Sn", "S", "S", "Sn", "S", "S", "Sn", "S", "S", "Sn", "S", "S", "Sn", "S", "S", "Sn", "S", "S", "Sn", "S", "S", "Sn", "S", "S", "Sn", "S", "S", "Sn", "S"], "cell": [[12.896056, 0.0, 0.0], [-3.920643, 13.957591, 0.0], [0.0, 0.0, 26.627102]], "positions": [[9.660263, 3.17218, 7.0], [8.361235, 5.709923, 8.855105], [10.297999, 5.075487, 10.07838], [7.723499, 3.806616, 10.07838], [9.660263, 3.17218, 11.301655], [8.361235, 5.709923, 13.15676], [4.464149, 13.323155, 7.0], [7.085764, 1.903308, 8.855105], [9.022528, 1.268872, 10.07838], [6.448028, 0.0, 10.07838], [4.464149, 13.323155, 11.301655], [7.085764, 1.903308, 13.15676], [7.062206, 8.247667, 7.0], [5.763178, 10.785411, 8.855105], [7.699942, 10.150975, 10.07838], [5.125442, 8.882103, 10.07838], [7.062206, 8.247667, 11.301655], [5.763178, 10.785411, 13.15676], [5.786735, 4.441052, 7.0], [4.487707, 6.978795, 8.855105], [6.424471, 6.344359, 10.07838], [3.849971, 5.075487, 10.07838], [5.786735, 4.441052, 11.301655], [4.487707, 6.978795, 13.15676], [4.511264, 0.634436, 7.0], [3.212235, 3.17218, 8.855105], [5.148999, 2.537744, 10.07838], [2.5745, 1.268872, 10.07838], [4.511264, 0.634436, 11.301655], [3.212235, 3.17218, 13.15676], [3.188678, 9.516539, 7.0], [1.88965, 12.054283, 8.855105], [3.826414, 11.419847, 10.07838], [1.251914, 10.150975, 10.07838], [3.188678, 9.516539, 11.301655], [1.88965, 12.054283, 13.15676], [1.913207, 5.709923, 7.0], [0.614178, 8.247667, 8.855105], [2.550943, 7.613231, 10.07838], [-0.023557, 6.344359, 10.07838], [1.913207, 5.709923, 11.301655], [0.614178, 8.247667, 13.15676], [0.637736, 1.903308, 7.0], [-0.661293, 4.441052, 8.855105], [1.275471, 3.806616, 10.07838], [11.597027, 2.537744, 10.07838], [0.637736, 1.903308, 11.301655], [-0.661293, 4.441052, 13.15676], [8.337678, 12.054283, 7.0], [10.959292, 0.634436, 8.855105], [0.0, 0.0, 10.07838], [6.400914, 12.688719, 10.07838], [8.337678, 12.054283, 11.301655], [10.959292, 0.634436, 13.15676], [-0.68485, 10.785411, 7.0], [-1.983878, 13.323155, 8.855105], [-0.047114, 12.688719, 10.07838], [-2.621614, 11.419847, 10.07838], [-0.68485, 10.785411, 11.301655], [-1.983878, 13.323155, 13.15676], [-1.960321, 6.978795, 7.0], [9.636706, 9.516539, 8.855105], [-1.322586, 8.882103, 10.07838], [8.99897, 7.613231, 10.07838], [-1.960321, 6.978795, 11.301655], [9.636706, 9.516539, 13.15676], [1.341482, 11.801326, 19.627102], [-0.141588, 13.255241, 18.160431], [-0.6445, 11.219759, 16.69376], [4.810537, 10.928976, 19.627102], [3.327466, 12.382892, 18.160431], [2.824554, 10.34741, 16.69376], [8.279591, 10.056627, 19.627102], [6.79652, 11.510542, 18.160431], [6.293608, 9.47506, 16.69376], [-1.147411, 9.184277, 19.627102], [-2.630482, 10.638193, 18.160431], [9.762662, 8.602711, 16.69376], [2.321643, 8.311928, 19.627102], [0.838572, 9.765843, 18.160431], [0.335661, 7.730361, 16.69376], [5.790697, 7.439579, 19.627102], [4.307626, 8.893494, 18.160431], [3.804715, 6.858012, 16.69376], [9.259751, 6.567229, 19.627102], [7.77668, 8.021145, 18.160431], [7.273769, 5.985662, 16.69376], [-0.16725, 5.69488, 19.627102], [-1.650321, 7.148795, 18.160431], [10.742823, 5.113313, 16.69376], [3.301804, 4.82253, 19.627102], [1.818733, 6.276446, 18.160431], [1.315821, 4.240964, 16.69376], [6.770858, 3.950181, 19.627102], [5.287787, 5.404096, 18.160431], [4.784875, 3.368614, 16.69376], [10.239912, 3.077832, 19.627102], [8.756841, 4.531747, 18.160431], [8.253929, 2.496265, 16.69376], [0.81291, 2.205482, 19.627102], [-0.670161, 3.659398, 18.160431], [11.722984, 1.623915, 16.69376], [4.281964, 1.333133, 19.627102], [2.798893, 2.787048, 18.160431], [2.295982, 0.751566, 16.69376], [7.751018, 0.460783, 19.627102], [6.267948, 1.914699, 18.160431], [1.844393, 13.836807, 16.69376], [7.29943, 13.546024, 19.627102], [9.737002, 1.042349, 18.160431], [5.313448, 12.964458, 16.69376], [-2.127572, 12.673675, 19.627102], [0.31, 0.17, 18.160431], [8.782502, 12.092108, 16.69376]]}, "relaxed": {"symbols": ["I", "Bi", "O", "O", "Bi", "I", "I", "Bi", "O", "O", "Bi", "I", "I", "Bi", "O", "O", "Bi", "I", "I", "Bi", "O", "O", "Bi", "I", "I", "Bi", "O", "O", "Bi", "I", "I", "Bi", "O", "O", "Bi", "I", "I", "Bi", "O", "O", "Bi", "I", "I", "Bi", "O", "O", "Bi", "I", "I", "Bi", "O", "O", "Bi", "I", "I", "Bi", "O", "O", "Bi", "I", "I", "Bi", "O", "O", "Bi", "I", "S", "Sn", "S", "S", "Sn", "S", "S", "Sn", "S", "S", "Sn", "S", "S", "Sn", "S", "S", "Sn", "S", "S", "Sn", "S", "S", "Sn", "S", "S", "Sn", "S", "S", "Sn", "S", "S", "Sn", "S", "S", "Sn", "S", "S", "Sn", "S", "S", "Sn", "S", "S", "Sn", "S", "S", "Sn", "S"], "cell": [[12.896056, 0.0, 0.0], [-3.920643, 13.957591, 0.0], [0.0, 0.0, 26.709346]], "positions": [[9.567121, 3.105901, 7.074644], [8.260705, 5.645193, 8.898312], [10.208436, 5.009555, 10.088775], [7.631989, 3.740812, 10.106148], [9.566472, 3.110061, 11.294457], [8.298622, 5.635738, 13.111555], [4.3654, 13.264044, 7.070703], [6.996288, 1.835263, 8.902462], [8.927075, 1.204664, 10.089533], [6.348614, -0.063721, 10.105459], [4.378455, 13.253928, 11.295867], [6.973834, 1.835189, 13.122145], [6.971236, 8.181428, 7.071889], [5.670959, 10.722962, 8.894705], [7.60215, 10.088933, 10.081978], [5.034839, 8.820255, 10.099448], [6.960821, 8.186101, 11.285279], [5.65316, 10.734471, 13.117995], [5.695979, 4.374834, 7.075576], [4.386585, 6.915257, 8.898546], [6.335805, 6.278425, 10.085808], [3.757759, 5.007638, 10.104522], [5.689669, 4.375514, 11.291093], [4.420843, 6.913801, 13.092296], [4.413135, 0.573941, 7.071421], [3.121381, 3.102883, 8.900567], [5.053411, 2.473024, 10.090544], [2.478448, 1.205584, 10.107269], [4.425087, 0.568165, 11.298021], [3.112099, 3.103723, 13.130392], [3.09532, 9.450717, 7.071649], [1.795649, 11.994318, 8.89674], [3.729535, 11.35741, 10.084059], [1.159194, 10.090629, 10.099204], [3.08918, 9.45844, 11.286134], [1.785722, 11.9893, 13.124741], [1.82406, 5.64404, 7.074705], [0.516976, 8.183659, 8.897697], [2.459312, 7.548377, 10.08335], [-0.115533, 6.276411, 10.102787], [1.813557, 5.641619, 11.288551], [0.526775, 8.195819, 13.08745], [0.541558, 1.839709, 7.072786], [-0.757119, 4.373718, 8.898827], [1.182354, 3.741328, 10.090629], [11.504501, 2.473988, 10.107245], [0.54806, 1.840973, 11.297261], [-0.739197, 4.367067, 13.128318], [8.239056, 11.994222, 7.071169], [10.867646, 0.570727, 8.902553], [-0.094542, -0.063784, 10.088086], [6.300984, 12.625384, 10.102477], [8.248823, 11.987625, 11.291891], [10.849523, 0.561785, 13.1166], [-0.781149, 10.722071, 7.071752], [-2.077937, 13.263126, 8.900133], [-0.142189, 12.625349, 10.086327], [-2.718491, 11.35821, 10.100226], [-0.779511, 10.724937, 11.288462], [-2.087233, 13.249682, 13.120293], [-2.049408, 6.912519, 7.0731], [9.543957, 9.452203, 8.895489], [-1.418426, 8.818916, 10.08177], [8.908169, 7.54786, 10.100962], [-2.061569, 6.912162, 11.286455], [9.529667, 9.472179, 13.100863], [1.473783, 11.91174, 19.57641], [-0.011441, 13.343713, 18.069434], [-0.510856, 11.280748, 16.618192], [4.942639, 11.049235, 19.596664], [3.457076, 12.469341, 18.073139], [2.960223, 10.39766, 16.645642], [8.4091, 10.182509, 19.624524], [6.926281, 11.595564, 18.087437], [6.429915, 9.518992, 16.679372], [-1.021016, 9.309332, 19.656239], [-2.500687, 10.723275, 18.11617], [9.895213, 8.649139, 16.715497], [2.44446, 8.427126, 19.681807], [0.967705, 9.852593, 18.151683], [0.458495, 7.790658, 16.740655], [5.909624, 7.536589, 19.696968], [4.435699, 8.981589, 18.186853], [3.919211, 6.939406, 16.744558], [9.377199, 6.643297, 19.703101], [7.903928, 8.109447, 18.218067], [7.388629, 6.088495, 16.731377], [-0.045711, 5.754154, 19.698084], [-1.523125, 7.23667, 18.239872], [10.865507, 5.23208, 16.710898], [3.429542, 4.873424, 19.678983], [1.946483, 6.364337, 18.239672], [1.447306, 4.367902, 16.686322], [6.902447, 4.000822, 19.651824], [5.416668, 5.492401, 18.21755], [4.92369, 3.497161, 16.660285], [10.372461, 3.132679, 19.624468], [8.886809, 4.620857, 18.185555], [8.396122, 2.623354, 16.637109], [0.945738, 2.266753, 19.600021], [-0.53948, 3.749057, 18.154263], [11.864016, 1.746683, 16.618518], [4.414512, 1.402084, 19.578952], [2.929909, 2.877113, 18.12498], [2.43224, 0.865694, 16.603686], [7.882893, 0.537952, 19.563867], [6.399437, 2.004864, 18.100941], [1.975854, 13.938355, 16.593372], [7.430586, 13.632748, 19.55795], [9.86866, 1.132631, 18.083235], [5.443028, 13.052115, 16.590497], [-1.9961, 12.772002, 19.562989], [0.441108, 0.259803, 18.073243], [8.913875, 12.165871, 16.598794]]}}, "notes_on_the_results": {"warnings": ["One barrier is too near zero for this method to settle the type of alignment."]}, "run_times": ["HSE06 bands of a free sheet in our DFT code, on 12×12 k-points (6 atoms): 47 s on 16 vCPUs (AMD EPYC).", "HSE06 bands of a free sheet with spin–orbit coupling in our DFT code, on 12×12 k-points (6 atoms): 1,069 s on 16 vCPUs (AMD EPYC).", "r²SCAN bands of a free sheet with spin–orbit coupling in our DFT code, on 24×24 k-points (6 atoms): 34 s on 16 vCPUs (AMD EPYC).", "relaxation in r²SCAN+rVV10, in our DFT code (114 atoms): 305 s on 16 vCPUs (AMD EPYC).", "single point in r²SCAN+rVV10, in our DFT code, 3 runs (48 to 114 atoms): 32 to 71 s each on 16 vCPUs (AMD EPYC)."]}